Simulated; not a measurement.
{"material": "amorphous SiO₂/largely crystalline HfO₂ with an oxide layer of 50% Hg and 50% Sn", "family": "dipole layers between amorphous silica and largely crystalline hafnia", "design": {"dopant": "Hg", "codopant": "Sn", "share": 50}, "added_cations_1e14_per_cm2": {"Hg": 3.63, "Sn": 3.63}, "method": "Learned potentials made this structure. NEP89 quenched the two films, and PET-MAD relaxed them, and then, with every mass set to 25 u, melted the middle of the stack at 5000 K, held it at 3200 K for 4.5 ps, cooled it to 1400 K in 9 ps and then to 100 K, and relaxed it. r²SCAN at 500 eV (PAW, Γ point, dipole correction) then relaxed it for up to 12 steps, towards 0.12 eV/Å. Atoms tagged 0 stayed where the potentials put them, and those tagged 2 moved as one body. The undoped stacks' and crystalline oxides' values were calculated beforehand in the DFT code, with the same PAW files. A threshold shift is the vacuum step of a blank, which is the same stack with a layer of HfO₂, less this stack's.", "check_against_measurements": "This method missed its check: for six elements, differences between mean shifts were 0.32 V off, where 0.25 was allowed and predicting no change gives 0.44. That supports a large change's direction, and not its size. The other quantities are unchecked. No measured shift was compared for Hg. No measured shift was compared for Sn.", "limits": "There is no silicon channel, gate metal or fixed charge, and the layer was put at the interface by hand. The potentials have no explicit long-range electrostatics. PET-MAD's energies favour large dipoles more than r²SCAN's do, so it probably exaggerates differences between layers. The slab's free faces can set its gap. The melt's height is fixed by an assumed volume for each oxide, which the added thickness mostly repeats.", "note": "This is one small glass. Its step scatters from glass to glass by 0.6 to 1.2 V, depending on the layer, so only the mean of many is a prediction. A state's shares are as the DFT code divides it among the atoms, and another division would give other shares.", "zero_of_the_shifts": "The blank only adds HfO₂ to HfO₂, which should shift nothing, yet its vacuum step lies 0.26 ± 0.05 V from that of the stack with no layer, for an unknown cause. So the zero of these shifts is unsure by about that much, and those from the blank were mostly more negative than the measured ones.", "threshold_shift_of_all_cells_V": {"mean": -0.387, "standard_error": 0.074, "cells": 104, "mean_from_the_stack_with_no_layer": -0.126}, "r2SCAN": {"vacuum_step_hafnia_less_silica_eV": -1.161, "slab_gap_eV": 1.343, "highest_filled_state_shares": {"O": 0.94, "Si": 0.0, "Hf": 0.06, "Sn": 0.0, "Hg": 0.0}, "lowest_empty_state_shares": {"O": 0.56, "Si": 0.01, "Hf": 0.06, "Sn": 0.36, "Hg": 0.01}, "threshold_shift_V": -0.838, "largest_force_left_eV_per_angstrom": 1.471, "dopants": {"Hg": {"effective_coordination_number": 2.06, "oxygen_bond_angstrom": 2.013, "share_of_its_oxygens_on_Si": 0.5, "share_of_its_oxygens_on_Hf": 0.38}, "Sn": {"effective_coordination_number": 4.65, "oxygen_bond_angstrom": 2.033, "share_of_its_oxygens_on_Si": 0.53, "share_of_its_oxygens_on_Hf": 0.47}}, "Si_O_Si_bridges": 42, "oxygens_on_one_Si": 12, "O_O_bonds": 0}, "HSE06_on_that_structure": {"vacuum_step_hafnia_less_silica_eV": -1.18, "slab_gap_eV": 2.271}, "structure_from_the_learned_potentials": {"cell_angstrom": [10.5, 10.5, 29.0], "elements": "O O O O Si O O Si O O O Si O O Si O O Si O O O O O O O O O O Si O Si O Si O O Si O Si O O O O Si O Si O O Si O O Si Si Si O O Si O O O O O Si Si O Si Si O Si Si Si O O O O O O O O O O O Hf Hf O Hf Hf O O O O O O O O O O O O O Hf O Hf O Hf O O O Hf O O O O Hf O O O O O Hf O Hf O Hf Hf Hf Hf Hf Hf Hf Hf O O O Hf Hf O O Hf O O O Hf O Hf Sn O O O O Sn O Hg O O O O Hg Hg Hg O O O Sn Sn", "tags": "10111101010011110011001101001001100010001001010101010111000000010100100111211111222121211122212122222212121112221111221211211111212212222222111211111111111111111111", "positions_angstrom": [[1.257, 1.571, 10.057], [8.316, 8.392, 5.301], [4.565, 7.027, 12.249], [2.141, 10.348, 12.017], [2.455, 1.186, 11.157], [7.073, 5.117, 11.372], [6.318, 6.711, 5.122], [5.302, 2.256, 13.749], [1.421, 1.264, 5.376], [6.328, 0.5, 10.114], [6.534, 1.057, 5.801], [5.37, 5.598, 5.814], [3.879, 8.698, 10.352], [3.948, 5.569, 9.778], [8.828, 9.028, 11.388], [2.453, 2.404, 12.193], [9.181, 1.003, 5.442], [1.27, 0.757, 8.673], [8.045, 10.329, 12.002], [4.482, 3.595, 13.291], [0.269, 9.429, 5.577], [5.67, 9.144, 5.609], [8.295, 7.58, 11.933], [3.168, 7.644, 8.194], [2.613, 5.385, 7.417], [6.319, 7.452, 10.328], [7.86, 4.992, 7.978], [8.038, 2.604, 7.159], [5.141, 8.151, 11.236], [3.978, 0.631, 5.577], [2.709, 4.539, 6.033], [8.872, 6.236, 9.825], [2.517, 8.42, 9.433], [3.137, 3.019, 6.33], [5.168, 0.045, 7.874], [8.206, 8.943, 8.201], [1.546, 9.684, 9.174], [0.126, 0.5, 5.96], [1.202, 4.577, 5.44], [2.591, 0.856, 7.746], [3.796, 0.982, 10.262], [9.595, 8.329, 7.622], [6.825, 8.054, 5.883], [1.645, 7.331, 10.286], [2.78, 1.459, 6.245], [5.294, 2.58, 8.792], [8.992, 4.563, 5.639], [7.615, 6.551, 10.846], [10.44, 6.802, 5.648], [6.069, 1.583, 12.461], [10.389, 5.257, 6.121], [1.188, 9.271, 12.768], [3.793, 6.082, 8.258], [10.349, 9.203, 11.857], [9.551, 3.611, 9.631], [6.499, 0.227, 11.697], [3.939, 5.173, 5.145], [8.042, 10.459, 7.636], [7.034, 8.044, 7.512], [0.086, 0.824, 7.572], [4.993, 6.322, 7.214], [9.786, 8.22, 6.007], [7.77, 4.099, 6.629], [8.499, 9.059, 9.788], [9.235, 4.966, 8.848], [5.078, 1.033, 9.209], [6.305, 4.276, 5.97], [5.329, 0.082, 6.251], [2.83, 3.589, 13.248], [7.97, 1.132, 6.524], [10.423, 5.112, 7.756], [0.845, 9.645, 14.305], [0.154, 1.787, 15.267], [9.77, 3.516, 20.176], [5.74, 7.033, 23.824], [1.521, 6.59, 18.795], [7.124, 3.763, 20.013], [9.486, 8.382, 18.102], [4.732, 8.764, 18.168], [9.537, 5.274, 18.317], [8.502, 1.781, 22.061], [1.782, 8.778, 23.45], [4.369, 0.03, 22.351], [1.927, 7.794, 12.904], [9.616, 3.531, 22.351], [3.368, 7.116, 18.319], [5.781, 5.276, 21.868], [9.957, 7.02, 20.329], [2.3, 8.909, 19.081], [4.54, 6.992, 20.155], [8.182, 7.027, 23.876], [2.93, 0.029, 23.874], [3.254, 5.28, 22.062], [4.202, 1.24, 14.355], [0.489, 7.031, 23.822], [1.777, 3.748, 19.995], [5.74, 3.529, 23.826], [0.532, 8.777, 21.865], [2.93, 3.529, 23.878], [1.782, 5.279, 23.45], [8.181, 0.028, 23.874], [7.034, 8.778, 23.451], [0.345, 5.626, 15.899], [1.783, 1.777, 23.45], [10.109, 10.471, 20.131], [0.531, 5.28, 21.864], [2.344, 1.332, 19.456], [0.398, 8.648, 19.578], [4.493, 3.604, 20.242], [3.253, 1.78, 22.062], [8.504, 8.778, 22.061], [8.502, 5.28, 22.06], [5.769, 5.158, 19.643], [7.408, 7.416, 16.165], [7.263, 9.944, 18.952], [7.027, 7.052, 19.416], [8.181, 3.531, 23.878], [5.78, 1.771, 21.868], [3.276, 3.258, 18.715], [0.53, 1.77, 21.866], [8.822, 10.379, 17.847], [3.022, 10.316, 16.485], [7.033, 1.777, 23.452], [5.943, 8.782, 19.777], [3.512, 10.484, 18.625], [0.468, 5.252, 19.781], [0.437, 1.875, 19.583], [8.422, 2.093, 15.079], [4.368, 3.53, 22.354], [8.339, 3.658, 18.525], [2.93, 7.029, 23.876], [5.781, 8.777, 21.868], [8.969, 3.495, 16.349], [9.619, 0.03, 22.349], [7.033, 5.279, 23.452], [3.253, 8.779, 22.061], [0.49, 3.531, 23.82], [4.368, 7.031, 22.351], [5.74, 0.03, 23.824], [0.489, 0.029, 23.822], [0.444, 10.498, 17.675], [8.189, 6.753, 17.823], [4.078, 5.128, 18.258], [9.619, 7.03, 22.349], [2.896, 6.386, 11.45], [8.282, 0.34, 16.029], [9.122, 1.779, 18.459], [8.984, 2.682, 13.347], [3.444, 7.135, 16.308], [0.567, 3.669, 15.949], [4.63, 10.347, 20.249], [1.338, 6.704, 14.572], [2.18, 3.522, 14.706], [6.427, 2.453, 14.901], [4.326, 1.751, 17.737], [6.938, 5.035, 17.845], [5.426, 7.266, 15.97], [9.258, 3.184, 11.515], [6.063, 3.897, 10.103], [2.255, 4.954, 12.562], [1.314, 3.042, 17.668], [5.644, 9.419, 12.115], [5.029, 0.471, 16.042], [1.225, 0.269, 15.88]]}, "structure_after_r2SCAN": {"cell_angstrom": [10.5, 10.5, 29.0], "elements": "O O O O Si O O Si O O O Si O O Si O O Si O O O O O O O O O O Si O Si O Si O O Si O Si O O O O Si O Si O O Si O O Si Si Si O O Si O O O O O Si Si O Si Si O Si Si Si O O O O O O O O O O O Hf Hf O Hf Hf O O O O O O O O O O O O O Hf O Hf O Hf O O O Hf O O O O Hf O O O O O Hf O Hf O Hf Hf Hf Hf Hf Hf Hf Hf O O O Hf Hf O O Hf O O O Hf O Hf Sn O O O O Sn O Hg O O O O Hg Hg Hg O O O Sn Sn", "tags": "10111101010011110011001101001001100010001001010101010111000000010100100111211111222121211122212122222212121112221111221211211111212212222222111211111111111111111111", "positions_angstrom": [[1.254, 1.534, 10.068], [8.316, 8.392, 5.301], [4.584, 7.032, 12.244], [2.172, 10.242, 11.973], [2.474, 1.064, 11.095], [7.029, 5.139, 11.36], [6.318, 6.711, 5.122], [5.3, 2.122, 13.687], [1.421, 1.264, 5.376], [6.388, 0.555, 10.073], [6.534, 1.057, 5.801], [5.37, 5.598, 5.814], [3.866, 8.667, 10.352], [3.949, 5.566, 9.783], [8.876, 9.006, 11.405], [2.516, 2.294, 12.101], [9.181, 1.003, 5.442], [1.27, 0.757, 8.673], [8.095, 10.332, 12.01], [4.425, 3.43, 13.342], [0.269, 9.429, 5.577], [5.67, 9.144, 5.609], [8.274, 7.579, 11.94], [3.162, 7.635, 8.197], [2.613, 5.385, 7.417], [6.322, 7.468, 10.294], [7.86, 4.992, 7.978], [8.038, 2.604, 7.159], [5.145, 8.151, 11.211], [3.978, 0.631, 5.577], [2.709, 4.539, 6.033], [8.873, 6.224, 9.842], [2.498, 8.405, 9.428], [3.137, 3.019, 6.33], [5.168, 0.045, 7.874], [8.206, 8.943, 8.201], [1.545, 9.679, 9.172], [0.126, 0.5, 5.96], [1.202, 4.577, 5.44], [2.591, 0.856, 7.746], [3.829, 0.889, 10.233], [9.595, 8.329, 7.622], [6.825, 8.054, 5.883], [1.632, 7.321, 10.299], [2.78, 1.459, 6.245], [5.248, 2.593, 8.786], [8.992, 4.563, 5.639], [7.605, 6.564, 10.832], [10.44, 6.802, 5.648], [6.172, 1.584, 12.431], [10.389, 5.257, 6.121], [1.253, 9.225, 12.847], [3.793, 6.082, 8.258], [10.359, 9.153, 12.007], [9.555, 3.61, 9.646], [6.562, 0.217, 11.63], [3.939, 5.173, 5.145], [8.042, 10.459, 7.636], [7.034, 8.044, 7.512], [0.086, 0.824, 7.572], [4.993, 6.322, 7.214], [9.786, 8.22, 6.007], [7.77, 4.099, 6.629], [8.541, 9.059, 9.802], [9.235, 4.966, 8.848], [5.094, 1.036, 9.184], [6.305, 4.276, 5.97], [5.329, 0.082, 6.251], [2.792, 3.484, 13.128], [7.97, 1.132, 6.524], [10.423, 5.112, 7.756], [1.083, 9.652, 14.391], [-0.142, 1.466, 15.054], [9.615, 3.118, 20.045], [5.581, 6.64, 23.691], [1.358, 6.285, 18.745], [6.952, 3.37, 19.893], [9.24, 8.05, 17.993], [4.662, 8.408, 17.998], [9.385, 4.899, 18.181], [8.343, 1.389, 21.929], [1.623, 8.386, 23.317], [4.21, -0.363, 22.218], [1.933, 7.709, 12.946], [9.457, 3.139, 22.218], [3.215, 6.764, 18.201], [5.622, 4.884, 21.735], [9.721, 6.677, 20.172], [2.17, 8.572, 18.903], [4.38, 6.629, 19.99], [8.023, 6.635, 23.743], [2.771, -0.363, 23.742], [3.094, 4.887, 21.93], [4.476, 0.851, 14.289], [0.33, 6.639, 23.689], [1.494, 3.382, 19.399], [5.581, 3.136, 23.693], [0.373, 8.385, 21.732], [2.771, 3.136, 23.745], [1.623, 4.886, 23.317], [8.022, -0.364, 23.741], [6.875, 8.386, 23.318], [0.334, 5.344, 15.826], [1.623, 1.384, 23.317], [9.93, 10.079, 19.931], [0.371, 4.887, 21.731], [2.231, 0.986, 19.236], [0.242, 8.244, 19.42], [4.278, 3.252, 20.096], [3.094, 1.388, 21.929], [8.345, 8.386, 21.928], [8.343, 4.888, 21.927], [5.619, 4.786, 19.531], [7.182, 7.153, 16.098], [7.171, 9.69, 19.018], [6.878, 6.676, 19.292], [8.022, 3.138, 23.745], [5.621, 1.379, 21.735], [3.202, 2.899, 18.516], [0.371, 1.378, 21.733], [8.594, 10.005, 17.795], [3.189, 10.328, 16.442], [6.874, 1.385, 23.319], [5.824, 8.398, 19.682], [3.411, 10.063, 18.515], [0.233, 4.943, 19.67], [0.308, 1.453, 19.534], [8.336, 1.899, 14.968], [4.208, 3.138, 22.221], [8.186, 3.273, 18.443], [2.771, 6.636, 23.743], [5.622, 8.384, 21.735], [8.862, 3.262, 16.217], [9.46, -0.362, 22.216], [6.874, 4.886, 23.319], [3.094, 8.387, 21.928], [0.331, 3.139, 23.687], [4.209, 6.639, 22.218], [5.581, -0.362, 23.691], [0.33, -0.363, 23.689], [0.253, 10.045, 17.433], [8.0, 6.375, 17.692], [3.928, 4.765, 18.088], [9.46, 6.637, 22.216], [2.913, 6.395, 11.438], [7.337, 0.252, 16.197], [9.069, 1.432, 18.21], [8.681, 2.806, 13.363], [3.235, 6.785, 16.192], [0.448, 3.399, 15.726], [4.509, 9.953, 20.119], [1.321, 6.541, 14.555], [2.036, 3.246, 14.506], [6.286, 2.409, 14.983], [4.645, 1.461, 17.827], [6.79, 4.654, 17.723], [5.222, 6.854, 15.834], [9.116, 3.36, 11.548], [6.048, 3.921, 10.062], [2.313, 4.883, 12.486], [1.535, 2.162, 16.966], [5.674, 9.439, 12.051], [5.297, 0.749, 16.11], [1.311, 0.371, 15.976]]}, "run_times": ["melt and quench of 2 cells with the learned potential PET-MAD, 64 runs (164 atoms): 2,399 to 5,592 s each on 4 vCPUs (AMD EPYC, Intel Xeon).", "r²SCAN relaxation, 123 runs (164 atoms): 128 to 1,615 s each on 16 vCPUs (AMD EPYC, Intel Xeon).", "HSE06 single point, 4 runs (164 atoms): 412 to 1,012 s each on 16 vCPUs (AMD EPYC, Intel Xeon)."]}